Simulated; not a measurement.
{"formula": "Ba3CdTa2O9", "space_group": "P-3m1", "property": "point defect", "of": {"defect": "interstitial H"}, "method": {"name": "HSE06 supercell at one k-point, with the atoms held where r²SCAN left them after a search in PBEsol, and corrected for its size", "program": "VASP 6.6.1, with our DFT code for the band gap and the permittivities, and pydefect 0.10.1 for the correction", "known_error": "Hydrogen's levels were 0.09 eV from measured ones on average in eight semiconductors, though in wide gaps it came out deep where a shallow state is also seen."}, "notes": ["Charges from +1 to −1 were calculated, in a supercell of 90 atoms whose images lie 10.2 Å apart. There, at one mean-value k-point, away from Γ, VASP relaxed twelve defect structures with PBEsol, and then, with r²SCAN, the best at each charge that the defect held. A relaxation stops, often at its first step in the second functional, once it is predicted to gain under 4 meV more in the first or 8 meV in the second, and that gain is counted. One that runs out of steps may have up to 50 meV left. The size correction (after Kumagai and Oba) uses a static permittivity of 32 to 52 by axis.", "Only its likeliest places were calculated, so a lower one may have been missed. Only the nearest neighbours are listed, so longer bonds may be left out.", "In such a compound of Ta, HSE06's gap may be too wide as well as too narrow, and the levels' depths err with it.", "The remaining notes are on the crystal's structure and ground state.", "In a wide-gap oxide of Ti, V, Nb, Ta, Mo or W, the gap in r²SCAN is typically 0 to 15% below the measured edge of absorption, by our tests.", "With spin–orbit coupling a gap in r²SCAN is usually too narrow, so it needn't be nearer the real one than the gap without."], "caution": "Some of these results are doubtful; see the notes after them.", "structure": {"cell": {"a": 5.885, "c": 7.273}, "sites": [["Ba", "1a", 0, 0, 0], ["Ba", "2d", "1/3", "2/3", 0.3369], ["Cd", "1b", 0, 0, 0.5], ["Ta", "2d", "1/3", "2/3", 0.832], ["O", "3e", 0.5, 0, 0], ["O", "6i", 0.1767, 0.8233, 0.6864]], "relaxed_in": "r²SCAN", "starting_structure": "a calculated one from the Materials Project"}, "values": {"host_band_gap_eV": 5.09, "stable_charges": [1, -1], "transition_levels": [{"charges": "+1/-1", "above_valence_band_eV": 4.02, "below_conduction_band_eV": 1.08}]}, "ground_state": {"method": "r²SCAN", "program": "our DFT code", "energy_above_hull_meV_per_atom": 0, "magnetic_order": "none"}, "notes_on_the_results": {"notes": ["VASP then ran HSE06 on four of the defect's structures and on the perfect cell, with the atoms held. Those are the states that were stable in r²SCAN or might become so, and the hybrid hasn't tested any other charge. The valence-band top is the perfect cell's highest level, moved by r²SCAN's step from its k-point to the true top, and the gap of 5.1 eV is HSE06's by our DFT code. These values leave out spin–orbit coupling, which narrows the ground state's gap by 0.14 eV.", "As the Fermi level rises through the gap, the defect's charge goes from +1 to −1. (+1/−1) lies 4.02 eV above the valence-band top and 1.08 eV below the conduction-band bottom. It takes more than one electron at once (negative U), and there the charge 0 lies 0.81 eV higher.", "Counting from the valence-band top, the study from r²SCAN's energies, in the same gap, has (+1/−1) at 3.97 eV.", "At a charge of +1, it has 1 O at 1.00 Å. At a charge of −1, it has 1 Ta at 1.77 Å, 2 O at 2.08 Å and 2 Ba at 2.36 to 2.51 Å.", "At a charge of −1, HSE06 leaves a force of 0.7 eV/Å, net of any in the perfect cell, on an atom, so that state might gain up to some tenths of an eV by relaxing."]}, "run_times": {"this_property": ["Our DFT code, r²SCAN single point (15 atoms, 4×4×4 k-mesh): 4 s on 4 vCPUs (AMD EPYC 9R45).", "Our DFT code, HSE06 single point with band energies (15 atoms, 36 k-points, bands at 3 k-points): 76 s on 16 vCPUs (Intel Xeon).", "Our DFT code, r²SCAN single point with band energies (15 atoms, 100 k-points, bands at 4 k-points): 16 s on 4 vCPUs (Intel Xeon).", "Our DFT code, r²SCAN DFPT Γ-point phonons, permittivity and Born charges with their ground state (15 atoms, 4×4×4 k-mesh, further k-points of its own for the field's response): 34 s on 16 vCPUs (AMD EPYC).", "pydefect, finite-size charge corrections, 17 runs: 1 to 3 s each on 4 vCPUs, summing to 40 s.", "Its runs, timed or not, include those on the perfect crystal, and the semilocal search for the defect's structures."]}}